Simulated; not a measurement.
{"title": "A matched pair for the selective deposition of Ru: Ru(tmm)(CO)₃, with aniline as the inhibitor, on Ru(0001) and on Si₂N₂O", "precursor": "Ru(tmm)(CO)₃ [tricarbonyl(trimethylenemethane)ruthenium]", "inhibitor": "aniline", "co-reactant": "H₂ [hydrogen]", "series": ["Selective deposition: Ru(tmm)(CO)₃ [tricarbonyl(trimethylenemethane)ruthenium], after aniline, on two surfaces. The first is bare Ru(0001), and the second is each member in turn"], "method": "Plane-wave PAW DFT, on periodic slabs. Learned potentials quenched any glass and proposed the poses and paths, and r²SCAN+rVV10 refined the lowest, so it gives the structures, bond lengths and charges. The other functionals' energies are single points on those structures, with hybrids only where the slab has a gap. A lower pose or path may exist, and only a few sorts of first reaction were searched. On a layer those were up to three sorts at what is left of the surface, and one attack on the inhibitor.", "known_errors": "Such calculations failed our test of whether they predict a measured selectivity. A kinetic rule, which we fixed beforehand, turned their energies into a call of growth on one surface, on the other, or with no selectivity. It was right for 22 of 50 published cases (44%), where always saying “no selectivity” is right for 25. Of the 25 selective cases it got 6 and had 3 backwards, and it called 9 of the other 25 selective. Where all the functionals agreed it was right for 19 of 38. On 24 further cases it got 11, as does that same guess. This tests the slabs, the energies and that rule together, and says nothing of any one energy's accuracy. The simpler comparisons of rates that are given here weren't tested themselves, and neither they nor the methods' agreement should be read as a forecast of whether or where a film grows. Each surface is one small, ideal patch, which is taken to stay as it is. A rate is that of the most reactive site that was found, however scarce, so a face with few such sites can seem as reactive as one with many. Steps, grain boundaries, dirt, later reactions, the precursor's decomposition in the gas and the growth of nuclei are left out, so a ratio of first steps' rates isn't a film's selectivity. This method's transition states missed our check against measurements: r²SCAN+rVV10 put 18 of 19, mostly of small molecules on silicon and metals, lower against the gas than experiments do, and was off by 0.38 eV on average (76% of their mean size, or 3.7 decades in a rate at 250 °C), and rev-vdW-DF2 by 0.30 eV (59%). A second check judged r²SCAN+rVV10's mean errors by pass marks that we fixed beforehand. Its measurements are mostly of small molecules, and its desorptions mostly of weakly bound ones, near 200 K. The 55 free-energy barriers to desorption from metals were 22% off, mostly too high, which passes, but is no better than guessing one value for all (rev-vdW-DF2 was 30% off, mostly too low, and misses). Without Au and Ag r²SCAN+rVV10's error is 32%, which would miss. The 31 on bare oxides and graphite were 18% off, which passes (rev-vdW-DF2 was 29% off, and misses). The 20 prefactors of desorption were 1.5 decades off, mostly too high, which only just passes, but is no better than guessing one value for all. The 16 free-energy barriers to a first reaction on metals were 26% off, mostly too low, which misses (rev-vdW-DF2 was 26% off, mostly too low, and misses). The 14 free-energy barriers to a layer's decomposition on metals were 51% off, mostly too high, which misses, and is no better than guessing one value for all (rev-vdW-DF2 was 50% off, and misses). The worst was four times too high, in a perfect layer that left its fragments no free site, and 3 more layers gave no value. The 10 chances that a precursor reacts at a collision were 4.2 decades off, too high in 8, which misses, and is no better than guessing one value for all (rev-vdW-DF2 was 4.0 decades off, too high in 8, and misses). About half of those references are our estimates from the dose that saturates a face, whereas the calculation is for its best site. The 12 chances that H₂ or CH₄ reacts at a collision with a metal were 1.6 decades off, too high in 12, which passes (rev-vdW-DF2 was 1.0 decades off, too high in 10, and passes). The 43 full layers' densities were 27% off, which misses. On metals the outcome was right for 42 of 43 molecules that react on heating, and 18 of 27 that leave whole, which misses. Another 5 of its slowest cases hadn't ended. No rate was checked for a precursor of Mo, Ru or Hf, on a native oxide, or for any precursor on a layer. The Si₂N₂O slab isn't in its lowest form. The values here count from the slab as it was prepared, unless they say otherwise.", "definitions": "Energies are electronic ones, in eV, with no zero-point term. A binding energy, a top and a reaction energy count from the surface and the molecule apart, and are negative where they lie lower. A reaction's top is its highest saddle, or what stands in for one, and its products may lie higher still. Its barrier is that top above the whole molecule's bound state, as it's given. No barrier was searched between that state and the gas or a path's start, so the desorption barrier is taken as the binding's size. A reaction's values are those of the site where its path was followed, and its product may lie lower at another. A table of the fastest reaction's rates takes each method's own fastest at each temperature. But on a layer each reaction's way in from the gas was followed too, and gives the top where it's the harder step. A layer's loss counts from the intact layer, with any co-reactant apart. It's that of one of the better-held molecules, so a weaker one may go sooner, and the last ones later. A method that has no value for it is given r²SCAN+rVV10's in the fates. Those and the uptakes are a freshly dosed layer's, before any co-reactant. A star marks what is bound to the surface, and ·H a molecule or ligand that has taken up a hydrogen.", "rates": {"about": "Rates are by transition-state theory, from each named method's energies on r²SCAN+rVV10's structures, with a value for each temperature. The spread is the range of the methods' logarithms. rev-vdW-DF2 and optB88-vdW are close kin, so their agreement shows little. Gases are ideal, with their translation, rigid rotation, symmetry number and spin. Calculated vibrations are r²SCAN+rVV10's harmonic ones, of the whole molecule and of the surface's light atoms that it engages. A small imaginary one counts as real, and any under 50 cm⁻¹ is raised to that. Estimated vibrations come from a rule of ours, which turns a gas's rigid motions into soft vibrations and is fitted to calculated ones, so their prefactors are only typical ones. On 919 calculated states, most of them outside that fit, it misses the free energy's thermal part by 12% on average (about 13-fold in a rate at 280 °C), and by far more with bulky ligands, so it's shifted to match a like calculated state where there is one. For a bulky precursor that is bonded or reacting on an insulator's layer, that shift instead comes from fits of ours to how tightly its structure is held, made on about 4,000 calculated states. With each face left out in turn, they miss those states' thermal part by 5% on average (about threefold in a rate at 250 °C). They're less sure in the most crowded states, and at a top that is no saddle. On a conductor's layer the same fits are used, and are less sure, since they were made on insulators. They're corrected there by half of their mean miss on the clean face, for that precursor or else for others. Every site is taken to cover 0.2 nm², to match the calculated one, to ignore its neighbours and to trap each molecule that strikes it while it's empty. Desorption follows from that by detailed balance. “At once” marks a constant over kT/h, about 10¹³ s⁻¹, where this theory fails and no spread is given. A reaction's rate is how fast an unreacted site is converted for good, if that were its only reaction. A product can fall back until its by-product leaves, or until a further step uses it up, which is assumed to take a second. Only the time that a site spends unreacted is counted, so a rate can exceed that step's. A layer's group that leaves as a molecule counts as lost only once it's in the gas. An H atom that splits off an arriving molecule on a metal is assumed not to return. The rate includes the wait for a molecule, so it can't exceed the collisions, and methods that all reach that limit may still differ on the barrier. Tunnelling, other conformers and a weakly bound molecule's free gliding are left out, so the spread isn't the whole error. These are single steps on an ideal face, and not rates of growth.", "celsius": [150, 250, 350], "pressures_Pa": {"precursor": 10, "inhibitor": 100, "co-reactant": 100}}, "surfaces": {"Ru(0001)": {"is": "bare Ru(0001)", "work_function_eV": {"r²SCAN+rVV10": 5.15}}, "Si₂N₂O": {"is": "amorphous Si₂N₂O with 1.7 NH₂, 3.4 OH and 3.4 NH per nm²", "note": "This is one patch of 1.2 nm² of one glass, whose sites differ from each other and from other patches'. Its top has tetrahedra that share an edge, which may be unusually reactive.", "slab's_band_edges_from_the_vacuum_eV": {"r²SCAN+rVV10": {"highest_filled": -5.58, "lowest_empty": -1.13}, "HSE06-D3(BJ)": {"highest_filled": -6.24, "lowest_empty": -1.03}}}}, "precursor_on_the_clean_surfaces": {"Ru(0001)": {"cell": "1.01 nm², 64 atoms before the gas, 3×3 k-points and 540 eV", "doubts": ["Some of these results are doubtful; see the notes after them."], "whole_molecule": {"held_by": "10 bonds between its C and the face's Ru, 3 bonds between its Ru and the face's Ru and 1 bond between its O and the face's Ru", "shortest_distances_Å": {"its C to the face's Ru": 2.0, "its Ru to the face's Ru": 2.66, "its O to the face's Ru": 2.19}, "its_most_stretched_bond": "Ru–C, by 61%", "bader_charge_of_the_bound_molecule_e": -1.39, "binding_energy_eV": {"r²SCAN+rVV10": -4.17, "rev-vdW-DF2": -3.54, "optB88-vdW": -3.2, "spread": "0.97 eV (23%)"}, "vibrations": "calculated", "desorption": {"log10_prefactor_per_second_at_250_C": 18.9, "log10_rate_constant_per_second": {"r²SCAN+rVV10": [-32.3, -22.5, -15.8], "rev-vdW-DF2": [-24.7, -16.3, -10.7], "optB88-vdW": [-20.7, -13.1, -8.0], "spread": [11.6, 9.4, 7.8]}}}, "fastest_reaction_by_r²SCAN+rVV10_at_250_C": {"equation": "Ru(tmm)(CO)₃ → C₇H₅O₃Ru* + H*, by C–H scission", "doubts": ["Its top is the highest structure on the lowest way through all that DFT's search calculated, and may be no true saddle.", "Some of these results are doubtful; see the notes after them."], "sort": "scission of one of its C–H bonds", "lengths_at_its_top_Å": {"C–H, parting": 1.57}, "bader_charge_of_the_gas's_atoms_at_its_end_e": -1.74, "barrier_eV": {"r²SCAN+rVV10": 0.26, "rev-vdW-DF2": 0.26, "optB88-vdW": 0.31, "spread": "0.05 eV (19%)"}, "top_eV": {"r²SCAN+rVV10": -3.91, "rev-vdW-DF2": -3.27, "optB88-vdW": -2.89, "spread": "1.02 eV (26%)"}, "vibrations": "calculated", "log10_prefactor_per_second_at_250_C": 13.1, "notes_on_the_results": {"doubts": ["An approximate top stands in for its transition state, so its rate is rough."]}}, "log10_rate_of_the_fastest_reaction_per_site_per_second": {"r²SCAN+rVV10": [4.2, 4.2, 4.1], "rev-vdW-DF2": [4.2, 4.2, 4.1], "optB88-vdW": [4.2, 4.2, 4.1], "spread": [0.0, 0.0, 0.0]}, "other_reactions": [{"equation": "Ru(tmm)(CO)₃ → Ru(tmm)(CO)₂* + CO*", "doubts": ["Some of these results are doubtful; see the notes after them."], "r²SCAN+rVV10": {"top_eV": -3.94}, "notes_on_the_results": {"doubts": ["At 250 °C its product mostly falls back.", "Its top has no imaginary vibration among the atoms that were moved, so it's very flat, or needs more of the face to move.", "Its reaction energy is that of a lower form of the product, to which no way was calculated."]}}], "notes_on_the_results": {"doubts": ["The bound molecule has a bond far longer than in the gas (Ru–C, by 61%), so it's only loosely called whole. Its binding, and the barriers that count from it, are those of a molecule that has already opened or partly come apart."]}}, "Si₂N₂O": {"cell": "1.18 nm², 115 atoms before the gas, 1×1 k-points and 540 eV", "whole_molecule": {"held_by": "no bond or hydrogen bond, going by distances", "shortest_distances_Å": {"its H to the face's N": 2.39}, "bader_charge_of_the_bound_molecule_e": 0.0, "binding_energy_eV": {"r²SCAN+rVV10": -0.73, "rev-vdW-DF2": -0.64, "optB88-vdW": -0.86, "HSE06-D3(BJ)": -0.79, "ωB97M-V": -0.78, "spread": "0.22 eV (30%)"}, "vibrations": "calculated", "desorption": {"log10_prefactor_per_second_at_250_C": 17.2, "log10_rate_constant_per_second": {"r²SCAN+rVV10": [9.8, 11.2, 12.2], "rev-vdW-DF2": [11.0, 12.2, 13.0], "optB88-vdW": [8.2, 10.0, 11.1], "HSE06-D3(BJ)": [9.1, 10.7, 11.7], "ωB97M-V": [9.3, 10.8, 11.8], "spread": [2.8, 2.2, 1.9]}}}, "fastest_reaction_by_r²SCAN+rVV10_at_250_C": {"equation": "O–H* + Ru(tmm)(CO)₃ → O–Ru(CO)₃(tmm·H)*", "doubts": ["Some of these results are doubtful; see the notes after them."], "sort": "addition of the face's O–H to its tmm ligand and its Ru", "lengths_at_its_top_Å": {"O–H, parting": 0.97, "H–C, forming": 2.19, "Ru–O, forming": 2.67}, "bader_charge_of_the_gas's_atoms_at_its_end_e": 0.63, "barrier_eV": {"r²SCAN+rVV10": 1.03, "rev-vdW-DF2": 1.04, "optB88-vdW": 0.98, "HSE06-D3(BJ)": 1.14, "ωB97M-V": 1.25, "spread": "0.27 eV (26%)"}, "top_eV": {"r²SCAN+rVV10": 0.3, "rev-vdW-DF2": 0.41, "optB88-vdW": 0.11, "HSE06-D3(BJ)": 0.35, "ωB97M-V": 0.48, "spread": "0.37 eV (123%)"}, "vibrations": "calculated", "log10_prefactor_per_second_at_250_C": 12.5, "notes_on_the_results": {"doubts": ["By r²SCAN+rVV10 at 250 °C its product mostly falls back, so its rate rests on the assumed further step, and would be higher if that is quicker.", "Its reaction energy is that of a lower form of the product, to which no way was calculated."]}}, "log10_rate_of_the_fastest_reaction_per_site_per_second": {"r²SCAN+rVV10": [-4.9, -5.6, -6.9], "rev-vdW-DF2": [-6.4, -7.6, -8.6], "optB88-vdW": [-2.8, -4.5, -6.0], "HSE06-D3(BJ)": [-5.5, -5.9, -7.1], "ωB97M-V": [-7.0, -5.9, -6.6], "spread": [4.2, 3.1, 2.6]}, "other_reactions": [{"equation": "N–H* + Ru(tmm)(CO)₃ → N–Ru(CO)₃(tmm·H)*", "r²SCAN+rVV10": {"top_eV": 0.73}, "notes_on_the_results": {"doubts": ["At 250 °C its product mostly falls back.", "A path with a saddle 0.33 eV lower was passed over, for its poorer product or its other stages."]}}, {"equation": "Ru(tmm)(CO)₃ → Ru(tmm)(CO)₂* + CO", "r²SCAN+rVV10": {"top_eV": 0.96, "reaction_energy_with_the_by_product_in_the_gas_eV": 0.8}}, {"equation": "Ru(tmm)(CO)₃ → RuC₇H₆O₃*, with new covalent bonds", "r²SCAN+rVV10": {"top_eV": 1.45}}]}}, "inhibitor_on_the_clean_surfaces": {"Ru(0001)": {"cell": "1.01 nm², 64 atoms before the gas, 3×3 k-points and 510 eV", "whole_molecule": {"held_by": "3 bonds between its C and the face's Ru and 1 bond between its N and the face's Ru", "shortest_distances_Å": {"its C to the face's Ru": 2.15, "its N to the face's Ru": 2.21}, "its_most_stretched_bond": "C–C, by 4%", "bader_charge_of_the_bound_molecule_e": -0.29, "binding_energy_eV": {"r²SCAN+rVV10": -3.48, "rev-vdW-DF2": -3.03, "optB88-vdW": -2.75, "spread": "0.73 eV (21%)"}, "vibrations": "calculated", "desorption": {"log10_prefactor_per_second_at_250_C": 19.0, "log10_rate_constant_per_second": {"r²SCAN+rVV10": [-22.2, -14.3, -8.9], "rev-vdW-DF2": [-16.8, -10.0, -5.3], "optB88-vdW": [-13.5, -7.2, -3.0], "spread": [8.7, 7.1, 5.9]}}}, "fastest_reaction_by_r²SCAN+rVV10_at_250_C": {"equation": "aniline → NHPh* + H*, by N–H scission", "doubts": ["Some of these results are doubtful; see the notes after them."], "sort": "scission of its N–H bond", "lengths_at_its_top_Å": {"N–H, parting": 1.45}, "bader_charge_of_the_gas's_atoms_at_its_end_e": -1.01, "barrier_eV": {"r²SCAN+rVV10": 0.95, "rev-vdW-DF2": 0.91, "optB88-vdW": 0.94, "spread": "0.04 eV (4%)"}, "top_eV": {"r²SCAN+rVV10": -2.53, "rev-vdW-DF2": -2.12, "optB88-vdW": -1.8, "spread": "0.73 eV (29%)"}, "reaction_energy_eV": {"r²SCAN+rVV10": -3.47, "rev-vdW-DF2": -3.03, "optB88-vdW": -2.73, "spread": "0.74 eV (21%)"}, "vibrations": "calculated and estimated", "log10_prefactor_per_second_at_250_C": 13.3, "notes_on_the_results": {"doubts": ["By r²SCAN+rVV10 at 250 °C its H could return within a second, so its rate holds only if that H is carried off.", "Its reaction energy is that of a lower form of the product, to which no way was calculated."]}}, "log10_rate_of_the_fastest_reaction_per_site_per_second": {"r²SCAN+rVV10": [4.1, 5.3, 5.3], "rev-vdW-DF2": [4.6, 5.3, 5.3], "optB88-vdW": [4.2, 5.3, 5.3], "spread": [0.5, 0.0, 0.0]}, "other_reactions": [{"equation": "aniline → C₆H₆N* + H*, by C–H scission", "r²SCAN+rVV10": {"top_eV": -2.55, "reaction_energy_eV": -3.14}}]}, "Si₂N₂O": {"cell": "1.18 nm², 115 atoms before the gas, 1×1 k-points and 540 eV", "whole_molecule": {"held_by": "1 hydrogen bond between its H and the face's N", "shortest_distances_Å": {"its H to the face's N": 2.06}, "bader_charge_of_the_bound_molecule_e": 0.02, "binding_energy_eV": {"r²SCAN+rVV10": -0.84, "rev-vdW-DF2": -0.75, "optB88-vdW": -0.92, "HSE06-D3(BJ)": -0.91, "ωB97M-V": -0.84, "spread": "0.17 eV (20%)"}, "vibrations": "calculated", "desorption": {"log10_prefactor_per_second_at_250_C": 17.2, "log10_rate_constant_per_second": {"r²SCAN+rVV10": [8.5, 10.2, 11.3], "rev-vdW-DF2": [9.6, 11.0, 12.0], "optB88-vdW": [7.5, 9.4, 10.6], "HSE06-D3(BJ)": [7.7, 9.5, 10.8], "ωB97M-V": [8.5, 10.2, 11.3], "spread": [2.1, 1.6, 1.4]}}}, "fastest_reaction_by_r²SCAN+rVV10_at_250_C": {"equation": "NH₂* + aniline → NHPh* + NH₃", "doubts": ["Some of these results are doubtful; see the notes after them."], "sort": "condensation of its N–H with the face's N–H group", "lengths_at_its_top_Å": {"N–H, parting": 1.25, "H–N, forming": 1.36, "Si–N, forming": 1.89}, "barrier_eV": {"r²SCAN+rVV10": 1.6, "rev-vdW-DF2": 1.57, "optB88-vdW": 1.64, "HSE06-D3(BJ)": 1.65, "ωB97M-V": 1.66, "spread": "0.09 eV (6%)"}, "top_eV": {"r²SCAN+rVV10": 0.76, "rev-vdW-DF2": 0.82, "optB88-vdW": 0.72, "HSE06-D3(BJ)": 0.75, "ωB97M-V": 0.82, "spread": "0.10 eV (13%)"}, "reaction_energy_with_the_by_product_in_the_gas_eV": {"r²SCAN+rVV10": -0.23, "rev-vdW-DF2": -0.18, "optB88-vdW": -0.29, "HSE06-D3(BJ)": -0.28, "ωB97M-V": -0.28, "spread": "0.11 eV (48%)"}, "desorption_barrier_of_the_by_product_eV": {"r²SCAN+rVV10": 0.4, "rev-vdW-DF2": 0.38, "optB88-vdW": 0.43, "HSE06-D3(BJ)": 0.4, "ωB97M-V": 0.4, "spread": "0.05 eV (12%)"}, "vibrations": "calculated", "log10_prefactor_per_second_at_250_C": 11.4, "notes_on_the_results": {"doubts": ["Another proposed path, which might be lower, came to nothing in DFT."]}}, "log10_rate_of_the_fastest_reaction_per_site_per_second": {"r²SCAN+rVV10": [-9.7, -8.0, -6.8], "rev-vdW-DF2": [-9.8, -8.0, -7.2], "optB88-vdW": [-8.9, -7.2, -6.3], "HSE06-D3(BJ)": [-9.5, -7.8, -6.7], "ωB97M-V": [-10.4, -8.5, -7.3], "spread": [1.5, 1.3, 1.0]}, "other_reactions": [{"equation": "aniline → NHPh* + H*, by N–H scission, opening one of the face's Si–N bonds", "r²SCAN+rVV10": {"top_eV": 0.87, "reaction_energy_eV": -0.77}}, {"equation": "OH* + aniline → NHPh* + H₂O", "r²SCAN+rVV10": {"top_eV": 0.93, "reaction_energy_with_the_by_product_in_the_gas_eV": 0.13}}]}}, "inhibitor_layers": {"Ru(0001)": {"form": "a layer of C₆H₆N from aniline, held by N–Ru and C–Ru bonds (aniline → C₆H₆N* + ½ H₂)", "molecules_in_the_cell": 3, "molecules_per_nm2": 1.9, "height_Å": 2.6, "bonds_to_the_face": {"N–Ru": {"for_each_molecule": 1.0, "mean_Å": 2.14}, "C–Ru": {"for_each_molecule": 4.7, "mean_Å": 2.28}}, "share_of_the_face_hidden_from_above": 0.74, "widest_opening_from_above_Å": 3.6, "widest_opening_with_one_missing_Å": 6.8, "energy_of_adding_the_first_eV": {"r²SCAN+rVV10": -2.85, "rev-vdW-DF2": -2.47, "optB88-vdW": -2.26, "spread": "0.59 eV (21%)"}, "loss_by_H₂": {"equation": "C₆H₆N* + H₂ → aniline + H*", "doubts": ["Some of these results are doubtful; see the notes after them."], "top_eV": {"rev-vdW-DF2": -0.07, "optB88-vdW": 0.04}, "note": "In r²SCAN+rVV10 its top is crossed far faster than this, and the rate is set by the escape of what leaves.", "reaction_energy_with_the_by_product_adsorbed_eV": {"rev-vdW-DF2": -0.86, "optB88-vdW": -0.77}, "reaction_energy_with_the_by_product_in_the_gas_eV": {"r²SCAN+rVV10": 1.84, "rev-vdW-DF2": 1.58, "optB88-vdW": 1.45, "spread": "0.39 eV (21%)"}, "vibrations": "calculated", "log10_rate_per_molecule_per_second": {"r²SCAN+rVV10": [-14.5, -9.3, -6.3], "rev-vdW-DF2": [-10.7, -6.8, -4.2], "optB88-vdW": [-9.2, -5.6, -3.2], "spread": [5.3, 3.7, 3.1]}, "notes_on_the_results": {"doubts": ["The layer is crowded, in that its weakest molecule gains 0.5 eV less than a lone one in r²SCAN+rVV10. Any one molecule's loss can relieve that, so a fast loss may only thin the layer."]}}}, "Si₂N₂O": {"no_layer": "No layer was built, since by r²SCAN+rVV10 the whole molecule leaves within a second even at 100 °C, and no reaction that was found would leave a lasting product within an hour at 1 kPa and up to 400 °C."}}, "precursor_on_a_full_layer": {"Ru(0001)": {"cell": "1.57 nm², with 139 atoms in the slab and its layer, 2×2 k-points and a cutoff of 540 eV", "not_searched": ["No further reaction was searched, since in the learned potential the precursor reacts freely with the face itself."], "whole_molecule": {"held_by": "bonding of its C to the face's Ru, bonding of its Ru to the face's Ru, bonding of its O to the face's Ru and hydrogen bonding of its O to an inhibitor's H", "shortest_distances_Å": {"its C to the face's Ru": 1.94}, "height_of_its_Ru_above_the_undisturbed_layer's_highest_heavy_atom_Å": 0.1, "bader_charge_of_the_bound_molecule_e": -1.5, "binding_energy_eV": {"r²SCAN+rVV10": -3.82, "rev-vdW-DF2": -3.33, "optB88-vdW": -3.19, "spread": "0.63 eV (16%)"}, "vibrations": "estimated", "desorption": {"log10_prefactor_per_second_at_250_C": 20.4, "log10_rate_constant_per_second": {"r²SCAN+rVV10": [-24.7, -16.1, -10.2], "rev-vdW-DF2": [-18.9, -11.3, -6.3], "optB88-vdW": [-17.1, -9.9, -5.1], "spread": [7.6, 6.2, 5.1]}}}, "fastest_reaction_by_r²SCAN+rVV10_at_250_C": {"equation": "Ru(tmm)(CO)₃ → Ru(tmm)(CO)₂* + CO*", "doubts": ["Some of these results are doubtful; see the notes after them."], "sort": "scission of its Ru–CO bond", "lengths_at_its_top_Å": {"Ru–C, parting": 2.75}, "barrier_eV": {"r²SCAN+rVV10": 0.11, "rev-vdW-DF2": 0.12, "optB88-vdW": 0.13, "spread": "0.02 eV (18%)"}, "top_eV": {"r²SCAN+rVV10": -3.72, "rev-vdW-DF2": -3.21, "optB88-vdW": -3.06, "spread": "0.66 eV (18%)"}, "reaction_energy_eV": {"r²SCAN+rVV10": -4.05, "rev-vdW-DF2": -3.57, "optB88-vdW": -3.37, "spread": "0.68 eV (17%)"}, "vibrations": "estimated", "log10_prefactor_per_second_at_250_C": 12.9, "notes_on_the_results": {"doubts": ["By r²SCAN+rVV10 at 250 °C its product mostly falls back, so its rate rests on the assumed further step, and would be higher if that is quicker."]}}, "log10_rate_of_the_fastest_reaction_per_site_per_second": {"r²SCAN+rVV10": [2.9, 2.4, 2.0], "rev-vdW-DF2": [2.9, 2.4, 2.1], "optB88-vdW": [2.3, 1.9, 1.6], "spread": [0.6, 0.5, 0.5]}}}, "precursor_on_a_layer_with_one_molecule_missing": {"Ru(0001)": {"cell": "1.57 nm², with 126 atoms in the slab and its layer, 2×2 k-points and a cutoff of 540 eV", "not_searched": ["No further reaction was searched, since in the learned potential the precursor reacts freely with the face itself."], "whole_molecule": {"held_by": "bonding of its C to the face's Ru, bonding of its Ru to the face's Ru and bonding of its O to the face's Ru", "shortest_distances_Å": {"its C to the face's Ru": 1.94}, "height_of_its_Ru_above_the_undisturbed_layer's_highest_heavy_atom_Å": 0.1, "bader_charge_of_the_bound_molecule_e": -1.24, "binding_energy_eV": {"r²SCAN+rVV10": -4.12, "rev-vdW-DF2": -3.48, "optB88-vdW": -3.31, "spread": "0.81 eV (20%)"}, "vibrations": "estimated", "desorption": {"log10_prefactor_per_second_at_250_C": 18.9, "log10_rate_constant_per_second": {"r²SCAN+rVV10": [-30.0, -20.6, -14.3], "rev-vdW-DF2": [-22.3, -14.4, -9.1], "optB88-vdW": [-20.3, -12.8, -7.7], "spread": [9.7, 7.8, 6.6]}}}, "fastest_reaction_by_r²SCAN+rVV10_at_250_C": {"equation": "Ru(tmm)(CO)₃ → Ru(tmm)(CO)₂* + CO*", "doubts": ["Some of these results are doubtful; see the notes after them."], "sort": "scission of its Ru–CO bond", "lengths_at_its_top_Å": {"Ru–C, parting": 2.36}, "barrier_eV": {"r²SCAN+rVV10": 0.18, "rev-vdW-DF2": 0.15, "optB88-vdW": 0.12, "spread": "0.06 eV (33%)"}, "top_eV": {"r²SCAN+rVV10": -3.94, "rev-vdW-DF2": -3.33, "optB88-vdW": -3.19, "spread": "0.75 eV (19%)"}, "reaction_energy_eV": {"r²SCAN+rVV10": -4.14, "rev-vdW-DF2": -3.57, "optB88-vdW": -3.38, "spread": "0.76 eV (18%)"}, "vibrations": "estimated", "log10_prefactor_per_second_at_250_C": 12.9, "notes_on_the_results": {"doubts": ["By r²SCAN+rVV10 at 250 °C its product mostly falls back, so its rate rests on the assumed further step, and would be higher if that is quicker, as when its parts move apart on the metal or one of them desorbs."]}}, "log10_rate_of_the_fastest_reaction_per_site_per_second": {"r²SCAN+rVV10": [0.5, 0.4, 0.4], "rev-vdW-DF2": [1.3, 1.1, 1.0], "optB88-vdW": [1.1, 0.9, 0.8], "spread": [0.8, 0.7, 0.6]}}}, "comparison": {"about": "These are calculated steps on ideal slabs, and no forecast of whether or where a film grows, even where the methods agree. A rule that we built on such steps called 22 of 50 published cases of selective deposition rightly (44%), where always saying “no selectivity” gets 25. What follows comes from the same states as the rates above. The precursor's uptake is how often an empty site gains it for at least a second. Where the bound molecule stays that long, every collision is assumed to count, less any that a calculated saddle before that state turns back. Otherwise it's the collisions times the chance of its likeliest reaction that leaves its central atom there. It has a range where a product can fall back or carry that atom off, or where the whole molecule, if it ignored its neighbours, would fill most sites but leaves within a second, as the further step that uses that state up takes a second or no time. Where r²SCAN+rVV10 has a by-product leave within that second, its calculated exit is the further step, and gives no range. By our own criterion the inhibitor stays where a lone molecule takes the layer's form within 100 s at 100 Pa, and then can't return to the gas within a second. A form that loses an H to a metal, or an acidic one to a bare metallic nitride's N or a metal's adsorbed O (whose hop to the metal is assumed), stays instead unless it's over 0.2 eV uphill in free energy, with that H adsorbed or gone as H₂ at 0.1 Pa, and always where we lack the H's energy. The layer is then taken to be complete, unless heat removes one of its molecules, or takes one over the top of a scission on a metal (other than a β hydrogen's), within a second, which may only thin it, and the precursor then has no rate. Nor has it where a form that wouldn't last crosses such a top, or loses one of two fragments other than H, sooner than it returns to the gas. Otherwise, where no form stays the surface is taken to be clean, though a few molecules may still break there, and where only another form does, whose layer wasn't calculated, the precursor has no rate. A layer is full by our own cut-off on what a further molecule gains, and a missing molecule's site is as it was before the inhibitor came. Further bonds, cross-links and reactions of a molecule's leftover ligands are left out, and only a few sorts of loss were searched. A form that has given off a by-product is assumed not to return, though on a hydroxylated oxide it might, by taking a neighbouring OH's proton.", "the_inhibitor's_fate": {"Ru(0001)": {"note": "These leave out its decomposition, which has no calculated rate.", "r²SCAN+rVV10": ["stays unless it decomposes", "stays unless it decomposes", "stays unless it decomposes"], "rev-vdW-DF2": ["stays unless it decomposes", "stays unless it decomposes", "stays unless it decomposes"], "optB88-vdW": ["stays unless it decomposes", "stays unless it decomposes", "stays unless it decomposes"]}, "Si₂N₂O": {"r²SCAN+rVV10": ["reacts too slowly to stay", "reacts too slowly to stay", "reacts too slowly to stay"], "rev-vdW-DF2": ["reacts too slowly to stay", "reacts too slowly to stay", "reacts too slowly to stay"], "optB88-vdW": ["reacts too slowly to stay", "reacts too slowly to stay", "reacts too slowly to stay"], "HSE06-D3(BJ)": ["reacts too slowly to stay", "reacts too slowly to stay", "reacts too slowly to stay"], "ωB97M-V": ["reacts too slowly to stay", "reacts too slowly to stay", "reacts too slowly to stay"]}}, "log10_of_the_precursor's_uptake_on_Ru(0001)_over_that_on_Si₂N₂O": {"without the inhibitor": {"r²SCAN+rVV10": [9.1, "8.3 to 9.8", "7.7 to 11.1"], "rev-vdW-DF2": [10.6, "9.3 to 11.8", "8.5 to 12.8"], "optB88-vdW": [7.0, "6.5 to 8.7", "6.2 to 10.1"], "spread": [3.6, 3.1, 2.7]}}, "at_250_C": {"the inhibitor": "By r²SCAN+rVV10, on Ru(0001) the inhibitor stays unless it decomposes, and on Si₂N₂O it reacts too slowly to stay. On Ru(0001) one more molecule would still lower the free energy, by about 0.2 eV, so a real layer may be denser, and may block better. On Ru(0001) no rate is given for the layer's loss by heat. The film's own surface is like Ru(0001), so in this model further doses of the inhibitor would fare on the film as they do there.", "without the inhibitor": "By r²SCAN+rVV10, on Ru(0001) the precursor binds by 4.2 eV and stays, and is assumed to be taken up at every collision, which is an upper limit, as any barrier on its way in is left out. On Ru(0001) its bound state already has a bond far longer than in the gas, and so is partly reacted. On Si₂N₂O the precursor is taken up by reacting (O–H* + Ru(tmm)(CO)₃ → O–Ru(CO)₃(tmm·H)*), at about 10^-6 s⁻¹, or at about 10^-4 s⁻¹ if that product, which can fall back, is used up at once. Its calculated uptake is at least tenfold faster on Ru(0001) by all 3 methods."}}, "run_times": {"about": "Measured hours of all the calculations that this pair draws on, most of which other records share. A card is a GPU.", "programs": ["dft", "dft", "PET-MAD-S 1.6.0", "simple-dftd3 1.7"], "r²SCAN+rVV10": {"core_hours": 1209.16}, "rev-vdW-DF2": {"core_hours": 148.08}, "optB88-vdW": {"core_hours": 154.06}, "HSE06-D3(BJ)": {"core_hours": 40.13}, "ωB97M-V": {"core_hours": 146.86, "card_hours": 0.01}, "searches, and other runs": {"core_hours": 463.08, "card_hours": 0.37}}}